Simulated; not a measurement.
{"formula": "AuH3SBr3", "space_group": "Pc", "property": "electric field gradients and quadrupole couplings", "method": {"name": "r²SCAN+rVV10", "program": "dft", "known_error": "These runs use's own PAW data, which differ from the ground state's."}, "notes": ["The gradients are for atoms at rest. Vzz is the tensor's principal value of largest size. A coupling is the size of eQVzz/h, for the isotope's tabulated quadrupole moment Q (Stone, IAEA, INDC(NDS)-0833, 2021). A site's number counts its element's sites in the structure's order.", "Spin–orbit coupling is left out, which can move the gradients at and beside Au. In our tests it moved some heavy elements' by next to nothing, and Bi's in Bi₂Se₃ by over half.", "Our tests had no ²H."], "caution": "The crystal's structure or ground state is in some doubt; see the notes after the results.", "values": {"sites": {"Au": {"Vzz_1e21_V_per_m2": -16.5, "asymmetry": 0.02, "Vzz_axis": "towards a neighbouring Br", "isotope": "197Au", "quadrupole_coupling_size_MHz": 219, "highest_NQR_line_MHz": 109}, "H1": {"Vzz_1e21_V_per_m2": 1.4, "asymmetry": 0.07, "isotope": "2H", "quadrupole_coupling_size_MHz": 0.097, "highest_NQR_line_MHz": 0.074}, "H2": {"Vzz_1e21_V_per_m2": 1.25, "asymmetry": 0.08, "isotope": "2H", "quadrupole_coupling_size_MHz": 0.086, "highest_NQR_line_MHz": 0.066}, "H3": {"Vzz_1e21_V_per_m2": 1.73, "asymmetry": 0.06, "isotope": "2H", "quadrupole_coupling_size_MHz": 0.119, "highest_NQR_line_MHz": 0.091}, "S": {"Vzz_1e21_V_per_m2": -13.1, "asymmetry": 0.25, "isotope": "33S", "quadrupole_coupling_size_MHz": 22.1, "highest_NQR_line_MHz": 11.1}, "Br1": {"Vzz_1e21_V_per_m2": 42.5, "asymmetry": 0.21, "isotope": "79Br", "quadrupole_coupling_size_MHz": 317, "highest_NQR_line_MHz": 160}, "Br2": {"Vzz_1e21_V_per_m2": 62.0, "asymmetry": 0.1, "isotope": "79Br", "quadrupole_coupling_size_MHz": 463, "highest_NQR_line_MHz": 232}, "Br3": {"Vzz_1e21_V_per_m2": 42.8, "asymmetry": 0.28, "isotope": "79Br", "quadrupole_coupling_size_MHz": 319, "highest_NQR_line_MHz": 162}}}, "structure": {"cell": {"a": 5.255, "b": 7.707, "c": 8.046, "beta": 94.18}, "sites": [["Au", "2a", 0, 0.2499, 0], ["H", "2a", 0.3132, 0.1522, 0.4209], ["H", "2a", 0.3256, 0.3573, 0.5784], ["H", "2a", 0.5833, 0.162, 0.6117], ["S", "2a", 0.4967, 0.2681, 0.4844], ["Br", "2a", 0.0251, 0.492, 0.2016], ["Br", "2a", 0.4998, 0.2448, 0.9981], ["Br", "2a", 0.9736, -0.0076, 0.2989]], "relaxed_in": "r²SCAN+rVV10", "starting_structure": "a calculated one from the Alexandria database"}, "ground_state": {"method": "r²SCAN+rVV10", "program": "dft", "energy_above_hull_meV_per_atom": 0, "magnetic_order": "none"}, "notes_on_the_results": {"notes": ["Among the atoms of Au, Vzz lies along 2 different directions.", "By Löwdin's projections in the DFT code, Au's d orbitals hold 9.53 electrons, and dxy + dx²−y² − (dxz + dyz)/2 − dz² is +0.20, with z along the axis of Vzz. These counts move charge from anions to cations, so they compare only between sites with like neighbours, and to about 0.03 electron. A positive imbalance makes Vzz more positive, but uneven p orbitals, which aren't counted, often outweigh it.", "The gradient at Au is less sure than the known error says. Those of linear gold(I) were 11 to 38% too small, and those of square-planar gold(III) up to 1.9 mm/s off, most of all where the measured one is near zero.", "At H1, H2, H3, S, Br1, Br2 and Br3, a coarser mesh of k-points may change the gradient by up to a quarter, or by 0.04 × 10²¹ V/m² where it is small.", "The remaining notes are on the crystal's structure and ground state.", "The crystal's relaxation moved far from the starting structure."]}, "run_times": {"this_property": ["r²SCAN+rVV10 single point with electric field gradients (16 atoms, 588 k-points): 1.9 min on 4 vCPUs (Intel Xeon).", "r²SCAN+rVV10 single point with electric field gradients on a coarser k-mesh as a check (16 atoms, 300 k-points): 73 s on 4 vCPUs (Intel Xeon).", "r²SCAN+rVV10 single point (16 atoms, 300 k-points): 60 s on 16 vCPUs (Intel Xeon).", "Together these used 28 vCPU-minutes."]}}